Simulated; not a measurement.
{"formula": "CsTlZnF6", "space_group": "Imma", "property": "electric field gradients and quadrupole couplings", "method": {"name": "r²SCAN", "program": "dft", "known_error": "In our tests on 74 crystals, 83 quadrupole couplings of various elements lay typically 10% from the measured ones, and within 25% four times in five, though small ones can be far off."}, "notes": ["The gradients are for atoms at rest. Vzz is the tensor's principal value of largest size. A coupling is the size of eQVzz/h, for the isotope's tabulated quadrupole moment Q (Stone, IAEA, INDC(NDS)-0833, 2021). A site's number counts its element's sites in the structure's order.", "Spin–orbit coupling is left out, which can move the gradients at and beside Tl. In our tests it moved some heavy elements' by next to nothing, and Bi's in Bi₂Se₃ by over half.", "We haven't compared a gradient at Tl with measurement, so the known error doesn't cover it.", "The remaining notes are on the crystal's structure and ground state.", "The gap of a halide in r²SCAN is typically 25 to 35% too narrow, by our tests."], "caution": "Some of these results are doubtful; see the notes after them.", "structure": {"cell": {"a": 7.533, "b": 7.953, "c": 10.785}, "sites": [["Cs", "4e", 0, 0.25, 0.5855], ["Tl", "4a", 0, 0, 0], ["Zn", "4c", 0.25, 0.25, 0.25], ["F", "4e", 0, 0.25, 0.2941], ["F", "4e", 0, 0.25, 0.9069], ["F", "16j", 0.2181, 0.0667, 0.1183]], "relaxed_in": "r²SCAN", "starting_structure": "a calculated one from the Alexandria database"}, "values": {"sites": {"Cs": {"Vzz_1e21_V_per_m2": -1.77, "asymmetry": 0.24, "isotope": "133Cs", "quadrupole_coupling_size_MHz": 0.147, "highest_NQR_line_MHz": 0.031}, "Tl": {"Vzz_1e21_V_per_m2": -14.7, "asymmetry": 0.81}, "Zn": {"Vzz_1e21_V_per_m2": -4.28, "asymmetry": 0.03, "Vzz_axis": "towards a neighbouring F", "isotope": "67Zn", "quadrupole_coupling_size_MHz": 12.6, "highest_NQR_line_MHz": 3.79}, "F1": {"Vzz_1e21_V_per_m2": 10.0, "asymmetry": 0.26}, "F2": {"Vzz_1e21_V_per_m2": 9.12, "asymmetry": 0.64}, "F3": {"Vzz_1e21_V_per_m2": 10.9, "asymmetry": 0.36}}}, "ground_state": {"method": "r²SCAN", "program": "dft", "energy_above_hull_meV_per_atom": 4, "magnetic_order": "none"}, "notes_on_the_results": {"notes": ["Among the atoms of Zn, Vzz lies along 2 different directions.", "Where the asymmetry is near 1, Vzz's sign and axis say little."]}, "run_times": {"this_property": ["r²SCAN single point with electric field gradients (18 atoms, 5×5×5 k-mesh): 29 s on 4 vCPUs (Intel Xeon)."]}}